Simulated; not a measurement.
{"formula": "Na3Cr(CO3)(PO4)", "space_group": "P2_1/m", "property": "band gap", "method": {"name": "HSE06, without phonons or spin–orbit coupling", "program": "dft", "known_error": "In our tests on 44 magnetic insulators of 3d metals, HSE06 missed the measured gap, mostly an edge of absorption, by 0.7 eV on average, and was usually too wide."}, "notes": ["Whether the gap is direct is judged in the zone of the magnetic cell, which is twice as large as the crystal's primitive cell and folds its bands.", "Excitations within a partly filled d shell can absorb light far below this gap.", "The remaining notes are on the crystal's structure and ground state.", "r²SCAN+U can choose the wrong magnetic order, or give one to a crystal that really has none."], "caution": "The crystal's structure or ground state is in some doubt; see the notes after the results.", "values": {"band_gap_eV": 3.83, "gap_type": "indirect, but nearly direct", "least_direct_gap_eV": 3.84, "sizes_of_the_largest_moments_within_atomic_spheres_μB": {"Cr": 3.15}}, "structure": {"cell": {"a": 5.183, "b": 6.545, "c": 9.072, "beta": 91.12}, "sites": [["Na", "2e", 0.2164, 0.25, 0.09], ["Na", "4f", 0.248, 0.499, 0.7399], ["Cr", "2e", 0.7687, 0.25, 0.6443], ["C", "2e", 0.7168, 0.25, 0.9465], ["P", "2e", 0.316, 0.25, 0.4179], ["O", "2e", 0.1939, 0.25, 0.5691], ["O", "2e", 0.4881, 0.25, 0.8913], ["O", "2e", 0.6151, 0.25, 0.4359], ["O", "2e", 0.7572, 0.25, 0.0866], ["O", "2e", 0.9147, 0.25, 0.8601], ["O", "4f", 0.2361, 0.0621, 0.3236]], "relaxed_in": "r²SCAN+U (U = 1 eV on Cr)", "starting_structure": "a calculated one from the Materials Project"}, "ground_state": {"method": "r²SCAN+U", "program": "dft", "energy_above_hull_meV_per_atom": 56, "band_gap_eV": 2.45, "magnetic_order": "antiferromagnetic"}, "notes_on_the_results": {"notes": ["The remaining notes are on the crystal's structure and ground state.", "Learned potentials relaxed some other structures of this formula and put them higher, and DFT didn't calculate them, so one may still be lower."]}, "run_times": {"this_property": ["HSE06 single point with band energies (52 atoms, 18 k-points, bands at 7 k-points, spin-polarised): 2.1 min on 32 vCPUs (Intel Xeon)."]}}